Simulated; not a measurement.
{"formula": "C21H30CuF6Sb", "space_group": "R3", "property": "band gap under pressure", "method": {"name": "r²SCAN+rVV10, from cells of slightly less and more volume with the shape and atoms relaxed, at 0 K", "program": "dft", "known_error": "In our tests of r²SCAN on nine mostly stiff crystals without moments, the gap's dE/d ln V was on average 1.0 eV from the measured one and its dE/dP 7 meV per GPa, though a soft crystal's error per GPa can be many times that."}, "notes": ["Its molecules, chains or layers are only weakly bound to one another, so the modulus, and any slope per GPa, is rough.", "The slopes leave out spin–orbit coupling, which can change them.", "The remaining notes are on the crystal's structure and ground state.", "r²SCAN+rVV10 puts Cu's and Ag's filled d levels too high, so such a compound's gap is typically 0.6 to 1.1 eV too narrow, and can close."], "values": {"gap_slope_with_pressure_meV_per_GPa": -92.0, "gap_slope_with_log_volume_eV": 1.29, "least_direct_gap_slope_with_log_volume_eV": 1.24, "hydrostatic_bulk_modulus_GPa": 14.0}, "structure": {"cell": {"a": 11.141, "c": 13.786}, "sites": [["Cu", "3a", 0, 0, -0.0012], ["C", "9b", 0.0014, 0.809, 0.0032], ["C", "9b", 0.0095, 0.7581, 0.1034], ["C", "9b", 0.0346, 0.4405, 0.7317], ["C", "9b", 0.0872, 0.6767, 0.085], ["C", "9b", 0.086, 0.2195, 0.9807], ["C", "9b", 0.0975, 0.5408, 0.8176], ["C", "9b", 0.2076, 0.4435, 0.0595], ["Sb", "3a", 0, 0, 0.7057], ["H", "9b", 0.0306, 0.341, 0.7359], ["H", "9b", 0.0526, 0.2245, 0.9077], ["H", "9b", 0.0444, 0.797, 0.4844], ["H", "9b", 0.031, 0.1283, 0.1657], ["H", "9b", 0.036, 0.5009, 0.8837], ["H", "9b", 0.0378, 0.5997, 0.0279], ["H", "9b", 0.1208, 0.7542, 0.8095], ["H", "9b", 0.1543, 0.0231, 0.4466], ["H", "9b", 0.1527, 0.7424, 0.6172], ["H", "9b", 0.1751, 0.0629, 0.3216], ["F", "9b", 0.0905, 0.9295, 0.6276], ["F", "9b", 0.1583, 0.0858, 0.7871]], "relaxed_in": "r²SCAN+rVV10", "starting_structure": "a measured one from the Crystallography Open Database"}, "ground_state": {"method": "r²SCAN+rVV10", "program": "dft", "energy_above_hull_meV_per_atom": 118, "band_gap_eV": 3.9, "band_gap_with_spin_orbit_eV": 3.9, "magnetic_order": "none"}, "notes_on_the_results": {"notes": ["With 2% less and more volume (steps of 0.02 in ln V), and the shape and atoms relaxed, the pressure changes by +0.31 and −0.25 GPa, which is a bulk modulus of 14.0 GPa. Each 1% of volume changes a by 0.31% and c by 0.38%.", "The r²SCAN+rVV10 gap changes by −25 meV when squeezed and by +27 meV when stretched, so dE/d ln V is 1.29 eV and dE/dP is −92.0 meV per GPa.", "The least direct gap changes by −24 meV when squeezed and by +26 meV when stretched, so its dE/d ln V is 1.24 eV and its dE/dP is −88.7 meV per GPa.", "The remaining notes are on the crystal's structure and ground state.", "Its volume ends 5% smaller than in the measured structure from which it began. The calculation leaves out thermal and zero-point expansion."]}, "run_times": {"this_property": ["r²SCAN+rVV10 relaxation in a fixed cell, 5 runs (59 atoms, 81 k-points): from 20 s (4 steps) to 93 s (7 steps) on 16 vCPUs, summing to 4.7 min.", "r²SCAN+rVV10 single point with band energies, 3 runs (59 atoms, 3×3×3 k-mesh, bands at 29 k-points): 11 to 27 s each on 16 vCPUs, summing to 60 s.", "Together these used 90 vCPU-minutes."]}}